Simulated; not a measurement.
{"formula": "SiH", "space_group": "P-3m1", "property": "phonon spectrum", "method": {"name": "harmonic phonons by finite displacements in r²SCAN+rVV10", "program": "The DFT code for the forces and phonopy 4.13 for the interpolation, with our own scripts for the force constants and sums", "known_error": "In our tests of r²SCAN on insulators without moments, the highest optical frequency at Γ, without any longitudinal shift, was typically 1.3% from the measured one (91 crystals) and the entropy at 298 K 1.2% (62), with nine in ten within about 6 and 4%, but one soft polar mode was 30% too low."}, "notes": ["The force constants are from frozen waves at 14 distinct wavevectors, on a superlattice that is at least 16 Å across.", "The LO–TO splitting is from Born charges and ε∞ found by perturbation theory with r²SCAN.", "The sums over the modes are given whether or not the crystal survives to each temperature, and leave out anharmonicity and thermal expansion.", "An instability between the calculated wavevectors could be missed, as could a weak one to a uniform strain.", "The Debye temperature is that of a Debye spectrum with the same mean frequency, and can lie far from the usual one, which rests on the sound waves.", "Wavevectors q are in the reciprocal axes of the conventional cell.", "The remaining notes are on the crystal's structure and ground state.", "The gap in r²SCAN+rVV10 is typically 20 to 30% too narrow, by our tests."], "caution": "Some of these results are doubtful; see the notes after them.", "values": {"has_imaginary_modes": false, "highest_frequency_cm-1": 2205, "optical_frequencies_at_gamma_cm-1": [395, 507, 507, 509, 509, 747, 747, 2170, 2188], "frequencies_at_zone_boundary_cm-1": {"A": [51, 51, 63, 393, 502, 502, 544, 544, 732, 732, 2170, 2205], "L": [67, 124, 142, 423, 424, 469, 520, 634, 722, 745, 2172, 2185], "M": [110, 115, 160, 420, 423, 474, 475, 629, 727, 764, 2176, 2181]}, "dispersion_cm-1": {"(ζ, 0, 0)": {"ζ = 0": [0, 0, 0, 395, 507, 507, 509, 537, 747, 747, 2170, 2188], "ζ = 1/8*": [20, 65, 107, 373, 495, 501, 509, 554, 747, 748, 2171, 2187], "ζ = 1/4*": [62, 100, 174, 351, 483, 485, 497, 588, 743, 752, 2172, 2185], "ζ = 3/8*": [97, 108, 176, 378, 459, 477, 481, 617, 734, 760, 2174, 2183], "ζ = 1/2": [110, 115, 160, 420, 423, 474, 475, 629, 727, 764, 2176, 2181]}, "(ζ, ζ, 0)": {"ζ = 0": [0, 0, 0, 395, 507, 507, 509, 537, 747, 747, 2170, 2188], "ζ = 1/6": [72, 136, 171, 346, 467, 483, 487, 607, 732, 760, 2173, 2184], "ζ = 1/4*": [109, 158, 177, 363, 427, 470, 478, 641, 710, 770, 2175, 2181], "ζ = 1/3": [136, 136, 197, 390, 390, 461, 478, 677, 677, 776, 2178, 2178], "ζ = 1/2": [110, 115, 160, 420, 423, 474, 475, 629, 727, 764, 2176, 2181]}, "(0, 0, ζ)": {"ζ = 0": [0, 0, 0, 395, 507, 507, 509, 509, 747, 747, 2185, 2188], "ζ = 1/8": [20, 20, 24, 395, 504, 504, 516, 516, 745, 745, 2180, 2193], "ζ = 1/4*": [22, 22, 61, 394, 501, 501, 530, 530, 740, 740, 2174, 2200], "ζ = 3/8*": [43, 43, 65, 393, 502, 502, 540, 540, 734, 734, 2171, 2204], "ζ = 1/2": [51, 51, 63, 393, 502, 502, 544, 544, 732, 732, 2170, 2205]}}, "density_of_states": {"bin_width_cm-1": 200, "percent_of_modes": [25, 8, 28, 23, 0, 0, 0, 0, 0, 0, 16, 0]}, "mean_frequency_cm-1": 718, "mean_frequency_by_element_cm-1": {"Si": 319, "H": 1117}, "debye_temperature_of_the_mean_frequency_K": 1377, "widest_gap_cm-1": 1391, "branch_groups": [{"branches": 3, "range_cm-1": [0, 208], "kinetic_energy_percent": {"Si": 93}}, {"branches": 7, "range_cm-1": [342, 776], "kinetic_energy_percent": {"H": 55, "Si": 45}}, {"branches": 2, "range_cm-1": [2167, 2205], "kinetic_energy_percent": {"H": 97}}], "zero_point_energy_meV_per_atom": 133.5, "vibrational_free_energy_meV_per_atom": {"50 K": 133, "100 K": 132, "200 K": 124, "298 K": 112, "600 K": 46, "1000 K": -88}, "vibrational_entropy_J_per_K_mol_atoms": {"50 K": 1.6, "100 K": 4.4, "200 K": 9.8, "298 K": 14.8, "600 K": 26.7, "1000 K": 37.2}, "isochoric_heat_capacity_J_per_K_mol_atoms": {"50 K": 2.8, "100 K": 5.5, "200 K": 10.6, "298 K": 14.4, "600 K": 19.3, "1000 K": 21.9}, "isochoric_specific_heat_at_298_K_J_per_g_K": 0.987, "mean_on_site_force_constant_N_per_m": {"Si": 285, "H": 107}, "rms_displacement_along_one_axis_at_298_K_Å": null, "rms_displacement_along_one_axis_at_0_K_Å": null, "rms_displacement_by_axis_at_298_K_Å": null}, "structure": {"cell": {"a": 3.869, "c": 4.992}, "sites": [["Si", "2d", "1/3", "2/3", 0.0717], ["H", "2d", "1/3", "2/3", 0.3706]], "relaxed_in": "r²SCAN+rVV10", "starting_structure": "a measured one from the Crystallography Open Database"}, "ground_state": {"method": "r²SCAN+rVV10", "program": "dft", "energy_above_hull_meV_per_atom": 49, "magnetic_order": "none"}, "notes_on_the_results": {"notes": ["No mode is imaginary at the wavevectors that were calculated. Between them the interpolation dips to 6i cm⁻¹ in a few modes, which is probably its own error. Calculated directly at q = (0, 0, 1/8), where it gave 6i, the lowest mode is 20 cm⁻¹.", "The optical frequencies at Γ are without the shift of the longitudinal modes, which takes none above the highest.", "The zone's boundary is listed only where a wave doubles the cell. The softest mode there has 98% of its kinetic energy on Si, and moves the atoms mostly perpendicular to c. Si moves furthest.", "The displacements are unsettled and may be far off, and the sums at 50 to 200 K are less sure than the rest, since they rest on the longest waves, which the interpolation makes too soft.", "The dispersion's lines are in the reciprocal axes of the conventional cell, and run from Γ up to the wave that doubles the primitive cell. A point with * is interpolated, which is least sure for the lowest branches, and can make a real mode imaginary. At ζ = 0 the longitudinal modes have their shift for that direction. Here the interpolation may well make the lowest modes too soft.", "The remaining notes are on the crystal's structure and ground state.", "Its volume ends 6% smaller and its cell's c ends 8% shorter than in the measured structure from which it began. The calculation leaves out thermal and zero-point expansion."]}, "run_times": {"this_property": ["r²SCAN+rVV10 single point, 6 runs (4 atoms): from 3 s (8×8×8 k-mesh) to 11 s (576 k-points) on 4 vCPUs (AMD EPYC), summing to 42 s.", "r²SCAN+rVV10 single point, 55 runs: from 5 s (12 atoms, 192 k-points) to 13 s (32 atoms, 64 k-points) on 16 vCPUs (AMD EPYC), summing to 8.2 min.", "r²SCAN DFPT permittivity and Born charges with their ground state (4 atoms, 288 k-points, 972-point k-mesh for the density and further k-points of its own for the field's response): 18 s on 4 vCPUs (AMD EPYC).", "phonopy, phonon spectrum and thermal properties from given force constants (4 atoms): 3 s on 4 vCPUs (AMD EPYC).", "phonopy, phonon density of states from given force constants (4 atoms): 2 s on 4 vCPUs (AMD EPYC).", "phonopy, phonon dispersion from given force constants (4 atoms): 2 s on 4 vCPUs (AMD EPYC).", "Together these used 2.3 vCPU-hours."]}}